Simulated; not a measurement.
{"formula": "CsAlMo2O8", "space_group": "P-3m1", "property": "Seebeck coefficient against doping and temperature", "of": {"carriers": "electrons"}, "method": {"name": "Boltzmann equation at a constant relaxation time, on HSE06's bands with spin–orbit coupling, as our own script fitted them to its levels and r²SCAN's", "program": "The DFT code and BoltzTraP2 26.3.1", "known_error": "In our only tests with gaps over 1 eV in r²SCAN, on three oxides and TiCoSb, whose gaps reach 2.2 eV, it fell short of all 14 measured coefficients, typically by a third. Our checks add no k-points between the lines that a note describes, so a value can occasionally be off by several times what they show, above all where many bands cross near an edge, as in a supercell."}, "notes": ["Each mass is that of one parabolic band with as many electrons and the same conductivity or Seebeck coefficient.", "The values without an axis are for grains of all orientations side by side.", "While one sign of carrier conducts, the coefficient depends on how the relaxation time changes with energy, and not on its length. The second set of values has scattering in proportion to the density of states, which in doped crystals missed measurements by more, nearly always falling short, and sometimes had the wrong sign.", "Doping only moves the Fermi level in the static crystal's bands, which is crude at 10²¹ per cm³. Phonon drag and polarons are left out, and whether the crystal can be so doped or so heated isn't calculated.", "The remaining notes are on the crystal's structure and ground state.", "In a wide-gap oxide of Ti, V, Nb, Ta, Mo or W, the gap in r²SCAN is typically 0 to 15% below the measured edge of absorption, by our tests."], "caution": "Some of these results are doubtful; see the notes after them.", "values": {"net_doping_per_cm3": [1e+18, 1e+19, 1e+20, 1e+21], "seebeck_coefficient_microvolt_per_K": {"300 K": [-742, -544, -348, -166], "600 K": [-810, -612, -414, -216], "900 K": [-835, -637, -438, -238]}, "seebeck_coefficient_with_scattering_by_density_of_states_microvolt_per_K": {"300 K": [-659, -461, -267, -106], "600 K": [-768, -570, -373, -185], "900 K": [-814, -616, -418, -222]}, "seebeck_coefficient_by_axis_microvolt_per_K": {"a": {"300 K": [-760, -562, -366, -182], "600 K": [-822, -624, -425, -227], "900 K": [-842, -644, -446, -245]}, "c": {"300 K": [-710, -512, -315, -131], "600 K": [-778, -580, -382, -185], "900 K": [-811, -613, -414, -216]}}, "conductivity_over_relaxation_time_1e18_per_ohm_m_s": {"300 K": [0.0062, 0.062, 0.61, 5.5], "600 K": [0.0044, 0.044, 0.43, 4.1], "900 K": [0.0033, 0.033, 0.33, 3.1]}, "conductivity_over_relaxation_time_by_axis_1e18_per_ohm_m_s": {"a": {"300 K": [0.0059, 0.059, 0.59, 5.7], "600 K": [0.0047, 0.047, 0.47, 4.5], "900 K": [0.0038, 0.038, 0.38, 3.6]}, "c": {"300 K": [0.0067, 0.067, 0.65, 5.2], "600 K": [0.0036, 0.036, 0.36, 3.1], "900 K": [0.0024, 0.024, 0.24, 2.2]}}, "fermi_level_above_the_conduction_band_bottom_eV": {"300 K": [-0.15, -0.09, -0.03, 0.04], "600 K": [-0.38, -0.26, -0.14, -0.01], "900 K": [-0.62, -0.44, -0.26, -0.07]}, "conductivity_mass_in_electron_masses": {"300 K": [4.6, 4.6, 4.6, 5.1], "600 K": [6.5, 6.5, 6.5, 6.9], "900 K": [8.5, 8.5, 8.5, 9.0]}, "seebeck_mass_in_electron_masses": {"300 K": [6.8, 6.9, 6.9, 7.1], "600 K": [5.8, 5.8, 5.8, 5.5], "900 K": [4.7, 4.7, 4.7, 4.4]}, "highest_power_factor_over_relaxation_time_1e10_W_per_m_K2_s": {"300 K": 15, "600 K": 19, "900 K": 18}, "doping_at_that_power_factor_per_cm3": {"300 K": 1e+21, "600 K": 1e+21, "900 K": 1e+21}, "seebeck_coefficient_at_that_power_factor_microvolt_per_K": {"300 K": -166, "600 K": -216, "900 K": -238}, "gap_of_these_bands_eV": 5.42}, "structure": {"cell": {"a": 5.579, "c": 8.07}, "sites": [["Cs", "1a", 0, 0, 0], ["Al", "1b", 0, 0, 0.5], ["Mo", "2d", "1/3", "2/3", 0.2957], ["O", "2d", "1/3", "2/3", 0.0821], ["O", "6i", 0.1584, 0.8416, 0.3629]], "relaxed_in": "r²SCAN", "starting_structure": "a measured one from the Crystallography Open Database"}, "ground_state": {"method": "r²SCAN", "program": "dft", "energy_above_hull_meV_per_atom": 0, "magnetic_order": "none"}, "notes_on_the_results": {"notes": ["The bands are r²SCAN's, corrected by a fit to HSE06's own levels at 35 k-points. Near the edges the fit misses a point that is left out of it by about 2 meV, on average.", "The bands have a gap of 5.42 eV, against a gap of 4.36 eV in r²SCAN with spin–orbit coupling.", "Within 0.3 eV of their bottom, the conduction bands have minima at Γ (one valley, shared by 2 bands) and at L (3 valleys, 0.22 eV higher). Valleys with a barrier of under 15 meV between them count as one. Where two bands cross, the interpolation can make the crossing look like a valley.", "The sums count the calculated bands' states within 1.2 eV of the band edges, with BoltzTraP2's limit on the Fermi function's argument (fd._FD_XMAX) set to 60. For the second set, our script finds the mean squared velocity at each energy in bins of 0.005 meV, on up to eight randomly shifted k-meshes.", "BoltzTraP2 interpolated the bands from 128 k-points that symmetry leaves distinct, and misses further points near the edges by about 1 meV. The crystal's lattice planes lie up to 8.1 Å apart, so each k-point near a band edge was put on a line of 20 across the zone, at right angles to those planes. As a check, the sums were repeated with lines of half as many, and with a Fourier series that is smoother from one line to the next, each time with other random shifts. That changes the given tables of Seebeck coefficients and conductivities by 1% or less, with a coefficient's size taken as at least 86 μV/K and at most 500.", "The highest power factor is sought among the dopings of 10¹⁷ to 10²¹ per cm³ that give the coefficient the carriers' own sign, and leave the Fermi level within 0.5 eV of the gap. At 300, 600 and 900 K it is still rising at one of those limits."]}, "run_times": {"this_property": ["r²SCAN+SOC single point with band energies, 4 runs (12 atoms, 48 k-points): from 7 s (bands at 6 k-points) to 14 s (bands at 24 k-points) on 16 vCPUs (AMD EPYC), summing to 41 s.", "Gaussian-process model of a hybrid's correction to the bands, 3 runs: 1 to 2 s each on 4 vCPUs, summing to 5 s.", "HSE06+SOC single point with band energies, 2 runs (12 atoms, 18 k-points, light settings): 50 s (bands at 4 k-points) and 2.3 min (bands at 25 k-points) on 16 vCPUs (AMD EPYC).", "r²SCAN+SOC single point with band energies (12 atoms, 48 k-points, bands at 95 k-points): 29 s on 16 vCPUs (Intel Xeon).", "BoltzTraP2, band interpolation and Boltzmann transport, 3 runs (12 atoms, 12 bands): from 28 s (68 irreducible k-points) to 32 s (128 irreducible k-points) on 4 vCPUs (AMD EPYC), summing to 92 s.", "BoltzTraP2, band interpolation and search for valleys (12 atoms, 12 bands, 39 irreducible k-points): 3 s on 4 vCPUs (AMD EPYC).", "Together these used 76 vCPU-minutes."]}}